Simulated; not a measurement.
{"material": "amorphous Al₆₈P₂₆Si₆ oxide", "family": "silicate glasses and oxynitrides", "design": {"base": "Al", "second": "Si", "second_percent": 6, "third": "P", "third_percent": 26, "fourth": null, "fourth_percent": 0, "nitrogen": 0}, "nominal_atomic_percent": {"Al": 24.37, "O": 64.16, "P": 9.32, "Si": 2.15}, "method": "One cell of this glass, which learned potentials quenched from the melt and DFT then relaxed. One cell's values scatter about the glass's. Springs kept the hot anions from pairing. So fast a quench leaves more disorder than a real glass has, and the composition may really crystallise or unmix. VASP then calculated the cells in r²SCAN+rVV10 at one k-point, without spin. A cell counts as relaxed if no force is over 0.15 eV/Å. A learned potential proposes how the ions follow a strain or a field, and directions in which it slides are pinned. That can leave one cell's modulus a fifth too high. The moduli are Voigt's averages, an upper bound. Neighbours are counted within 1.32 times the cation's usual distance to its three nearest anions, and their means are over the cations. The mean bond length averages each kind of bond's median. The formation energy is from the elements' crystals and molecules, whose runs had their own cutoff and k-meshes, with no correction. The electrons' responses are plain r²SCAN's. The spectrum is of independent electrons on a finer mesh, with the empty bands raised by HSE06's shift. Tauc's line is fitted where α is 30,000 to 200,000 per cm, and no gap is given where it ends well below the cells' lowest transitions. The index is at 633 nm, from ε∞ in a finite field, with that spectrum's dispersion.", "check_against_measurements": {"summary": "Against measurements on dense films and bulk glasses of oxides and oxynitrides, this method's mean error, and its root-mean-square error in a change, were: density 1% low and 5% (45 cases); Young's modulus 18% low and 21% (29 cases); index 1% high and 3% (34 cases); dielectric constant κ 3% low and 37% (76 cases); Tauc gap 13% low and 23% (31 cases, and 1 with no value). Over amorphous materials of all sorts, they were 1% high and 2% for 50 bond lengths, and 1% high and 13% for 53 coordination numbers. No formation energy or thermal conductivity was compared.", "properties": {"density": {"bar": "met", "least_change_taken_as_resolved": "12%"}, "Young's modulus": {"bar": "missed, with an error in a change of 21% (23% among films), against a bar of 11% and 64% for predicting no change", "least_change_taken_as_resolved": "26%"}, "refractive index": {"bar": "missed, with an error in a change of 4.1% among films, against a bar of 3.5% and 19% for predicting no change", "least_change_taken_as_resolved": "7%"}, "dielectric constant κ": {"bar": "missed, with an error in a change of 37% (45% among films), against a bar of 15% and 90% for predicting no change", "least_change_taken_as_resolved": "57%"}, "Tauc gap": {"bar": "missed, with an error in a change of 23%, against a bar of 9% and 39% for predicting no change", "least_change_taken_as_resolved": "26%"}, "mean bond length": {"bar": "missed, with an error in a change of 2.7% among films, against a bar of 2% and 22% for predicting no change", "least_change_taken_as_resolved": "4%"}, "mean coordination number": {"bar": "missed, with an error in a change of 13% (15% among films), against a bar of 10% and 69% for predicting no change", "least_change_taken_as_resolved": "17%"}}}, "atoms_in_the_cell": {"Al": 24, "O": 65, "P": 10, "Si": 2}, "density_g_per_cm3": 2.994, "youngs_modulus_gpa": 112.86, "mean_coordination": 4.389, "mean_bond_length_angstrom": 1.72, "formation_energy_ev_per_atom": -2.969, "static_dielectric_constant": 6.923, "refractive_index": 1.615, "tauc_gap_ev": 6.615, "bulk_modulus_gpa": 76.541, "shear_modulus_gpa": 44.991, "electronic_dielectric_constant": 2.577, "hse06_gap_between_levels_at_gamma_ev": 6.057, "failures": [], "structure_from_the_learned_potential": {"cubic_cell_side_angstrom": 10.431, "positions_angstrom": {"Al": [[3.891, 0.563, 6.229], [5.771, 9.435, 4.31], [9.756, 7.842, 7.577], [6.819, 1.364, 6.162], [4.8, 2.892, 8.034], [5.729, 6.705, 3.673], [1.249, 0.166, 8.056], [6.545, 1.589, 2.936], [1.521, 3.54, 1.707], [8.306, 3.853, 6.522], [8.692, 7.844, 4.365], [8.815, 3.576, 1.304], [9.659, 2.305, 3.634], [3.033, 7.632, 3.353], [0.96, 8.715, 9.907], [10.317, 5.022, 8.937], [4.36, 4.706, 2.116], [8.251, 6.219, 9.991], [9.336, 2.303, 8.461], [2.709, 4.675, 4.35], [2.465, 0.808, 0.718], [7.795, 0.738, 0.198], [4.541, 8.316, 7.063], [5.439, 6.795, 0.504]], "O": [[1.746, 10.26, 9.928], [7.613, 10.242, 9.188], [9.325, 8.279, 2.826], [1.969, 0.947, 2.415], [8.147, 2.131, 7.134], [9.585, 8.891, 5.533], [3.769, 5.872, 3.478], [6.448, 6.254, 9.497], [3.214, 1.043, 4.624], [8.834, 2.053, 10.159], [9.608, 6.638, 8.888], [5.626, 9.063, 8.32], [1.073, 10.137, 4.399], [5.271, 8.527, 0.732], [9.233, 6.246, 4.79], [4.683, 3.528, 0.763], [0.118, 0.502, 6.599], [5.164, 1.634, 6.841], [5.626, 3.212, 3.247], [6.986, 8.028, 4.221], [0.571, 6.899, 6.736], [0.672, 1.844, 8.584], [6.724, 3.168, 5.517], [8.152, 2.301, 2.675], [9.283, 3.774, 4.848], [2.029, 7.663, 4.817], [4.217, 3.799, 5.172], [7.104, 3.935, 0.725], [6.212, 5.292, 4.584], [3.238, 9.097, 2.114], [1.488, 4.403, 8.9], [2.748, 10.367, 7.293], [2.899, 3.738, 2.754], [6.506, 0.722, 4.496], [6.392, 1.598, 1.045], [0.822, 4.963, 3.835], [10.143, 8.821, 0.628], [9.247, 0.733, 4.467], [1.844, 7.113, 2.113], [8.978, 4.979, 2.654], [5.806, 5.982, 2.011], [5.531, 6.915, 6.91], [1.841, 7.221, 10.037], [4.67, 8.078, 3.816], [6.009, 2.523, 9.299], [7.489, 5.196, 7.288], [2.027, 2.496, 0.299], [2.93, 7.595, 7.161], [9.254, 4.784, 10.389], [3.711, 6.031, 0.704], [0.291, 9.083, 8.338], [8.042, 7.492, 0.79], [1.399, 5.086, 0.874], [8.004, 8.18, 7.836], [10.376, 2.915, 2.054], [7.245, 10.163, 6.717], [4.154, 0.364, 0.611], [8.101, 9.946, 1.436], [2.395, 5.45, 5.923], [9.622, 3.921, 7.773], [0.988, 2.189, 4.325], [5.487, 10.224, 2.605], [3.209, 2.421, 8.43], [4.781, 9.536, 5.805], [4.987, 4.589, 7.967]], "P": [[1.876, 1.025, 3.927], [5.643, 3.883, 4.667], [8.882, 8.622, 1.42], [1.994, 6.902, 6.162], [4.538, 9.626, 1.52], [6.019, 2.973, 0.315], [10.181, 10.307, 5.299], [7.088, 9.402, 8.016], [2.171, 6.382, 0.835], [9.736, 5.055, 3.965]], "Si": [[6.077, 5.735, 7.815], [1.872, 2.888, 9.103]]}}, "structure_relaxed_by_dft": {"cubic_cell_side_angstrom": 10.443, "positions_angstrom": {"Al": [[3.89, 0.56, 6.226], [5.781, 9.442, 4.312], [9.769, 7.849, 7.593], [6.821, 1.369, 6.165], [4.804, 2.886, 8.045], [5.748, 6.716, 3.674], [1.24, 0.164, 8.063], [6.553, 1.596, 2.938], [1.526, 3.536, 1.702], [8.316, 3.854, 6.526], [8.712, 7.856, 4.363], [8.823, 3.59, 1.317], [9.669, 2.308, 3.636], [3.043, 7.64, 3.354], [0.965, 8.725, 9.918], [10.315, 5.02, 8.952], [4.373, 4.701, 2.125], [8.26, 6.23, 10.009], [9.341, 2.301, 8.466], [2.709, 4.681, 4.356], [2.461, 0.806, 0.718], [7.805, 0.739, 0.199], [4.56, 8.326, 7.068], [5.437, 6.797, 0.502]], "O": [[1.756, 10.268, 9.931], [7.616, 10.243, 9.209], [9.334, 8.294, 2.822], [1.971, 0.942, 2.417], [8.151, 2.132, 7.136], [9.597, 8.907, 5.524], [3.772, 5.873, 3.477], [6.456, 6.261, 9.509], [3.211, 1.027, 4.619], [8.84, 2.057, 10.165], [9.613, 6.639, 8.894], [5.639, 9.069, 8.325], [1.063, 10.154, 4.402], [5.257, 8.526, 0.737], [9.249, 6.258, 4.785], [4.696, 3.532, 0.769], [0.107, 0.494, 6.611], [5.163, 1.634, 6.841], [5.632, 3.224, 3.252], [7.002, 8.041, 4.221], [0.585, 6.933, 6.743], [0.665, 1.839, 8.595], [6.725, 3.175, 5.523], [8.159, 2.312, 2.68], [9.292, 3.78, 4.852], [2.046, 7.681, 4.824], [4.221, 3.805, 5.177], [7.113, 3.931, 0.721], [6.206, 5.301, 4.592], [3.246, 9.109, 2.138], [1.475, 4.404, 8.916], [2.732, 10.394, 7.28], [2.9, 3.738, 2.757], [6.51, 0.725, 4.499], [6.4, 1.598, 1.05], [0.823, 4.969, 3.858], [10.162, 8.833, 0.626], [9.257, 0.743, 4.478], [1.86, 7.114, 2.116], [8.997, 4.986, 2.662], [5.813, 5.987, 2.013], [5.542, 6.92, 6.92], [1.834, 7.225, 10.058], [4.682, 8.081, 3.823], [6.001, 2.519, 9.318], [7.501, 5.2, 7.285], [2.023, 2.491, 0.297], [2.946, 7.611, 7.164], [9.263, 4.794, 10.412], [3.717, 6.037, 0.703], [0.286, 9.094, 8.352], [8.06, 7.51, 0.786], [1.41, 5.086, 0.881], [8.022, 8.201, 7.84], [10.389, 2.923, 2.057], [7.25, 10.188, 6.734], [4.152, 0.359, 0.625], [8.123, 9.961, 1.43], [2.4, 5.47, 5.926], [9.629, 3.921, 7.779], [0.99, 2.188, 4.325], [5.503, 10.224, 2.605], [3.21, 2.43, 8.438], [4.794, 9.548, 5.81], [5.005, 4.581, 7.973]], "P": [[1.875, 1.022, 3.926], [5.646, 3.892, 4.675], [8.902, 8.638, 1.416], [2.005, 6.923, 6.167], [4.54, 9.631, 1.529], [6.027, 2.97, 0.319], [10.187, 10.323, 5.306], [7.101, 9.417, 8.027], [2.177, 6.383, 0.838], [9.751, 5.06, 3.975]], "Si": [[6.09, 5.736, 7.823], [1.868, 2.888, 9.112]]}}, "run_times": ["melt and quench on the learned potential PET-MAD-S 1.6 (with VASP's single points, to correct its pressure), 6 runs (100 to 103 atoms): 4,596 to 6,628 s each on 4 vCPUs (AMD EPYC).", "r²SCAN+rVV10 relaxation in VASP, 6 runs (100 to 103 atoms): 215 to 692 s each on 16 vCPUs (AMD EPYC).", "r²SCAN response to a field in VASP, 4 runs (100 to 101 atoms): 647 to 1,241 s each on 16 vCPUs (AMD EPYC).", "r²SCAN response to a field in VASP (again, by damped steps, as the Born charges had missed their sum rule) (100 atoms): 1,807 s on 16 vCPUs (AMD EPYC).", "r²SCAN+rVV10 force constants in VASP, 4 runs (100 to 101 atoms): 383 to 622 s each on 16 vCPUs (AMD EPYC).", "r²SCAN+rVV10 elastic constants in VASP, 6 runs (100 to 103 atoms): 695 to 1,130 s each on 16 vCPUs (AMD EPYC).", "HSE06 levels in VASP, 4 runs (100 to 101 atoms): 101 to 162 s each on 16 vCPUs (AMD EPYC, Intel Xeon).", "r²SCAN optical spectrum in VASP, 4 runs (100 to 101 atoms): 386 to 721 s each on 16 vCPUs (AMD EPYC)."]}